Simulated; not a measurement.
{"material": "amorphous Ti₅₁Al₂₆Nb₁₈Zr₅ oxide", "family": "optical oxide films and glasses", "design": {"base": "Ti", "second": "Al", "second_percent": 26, "third": "Zr", "third_percent": 5, "fourth": "Nb", "fourth_percent": 18}, "nominal_atomic_percent": {"Al": 8.78, "Nb": 6.08, "O": 66.22, "Ti": 17.23, "Zr": 1.69}, "method": "One cell of this glass, which learned potentials quenched from the melt and DFT then relaxed. One cell's values scatter about the glass's. Springs kept the hot anions from pairing. So fast a quench leaves more disorder than a real glass has, and the composition may really crystallise or unmix. VASP then calculated the cells in r²SCAN+rVV10 at one k-point, without spin. A cell counts as relaxed if no force is over 0.15 eV/Å. A learned potential proposes how the ions follow a strain or a field, and directions in which it slides are pinned. That can leave one cell's modulus a fifth too high. The moduli are Voigt's averages, an upper bound. Neighbours are counted within 1.32 times the cation's usual distance to its three nearest anions, and their means are over the cations. The mean bond length averages each kind of bond's median. The formation energy is from the elements' crystals and molecules, whose runs had their own cutoff and k-meshes, with no correction. The electrons' responses are plain r²SCAN's. The spectrum is of independent electrons on a finer mesh, with the empty bands raised by HSE06's shift. Tauc's line is fitted where α is 30,000 to 200,000 per cm, and no gap is given where it ends well below the cells' lowest transitions. The index is at 633 nm, from ε∞ in a finite field, with that spectrum's dispersion.", "check_against_measurements": {"summary": "Against measurements on dense films and bulk glasses of oxides and oxynitrides, this method's mean error, and its root-mean-square error in a change, were: density 1% low and 5% (45 cases); Young's modulus 18% low and 21% (29 cases); index 1% high and 3% (34 cases); dielectric constant κ 3% low and 37% (76 cases); Tauc gap 13% low and 23% (31 cases, and 1 with no value). Over amorphous materials of all sorts, they were 1% high and 2% for 50 bond lengths, and 1% high and 13% for 53 coordination numbers. No formation energy or thermal conductivity was compared.", "properties": {"density": {"bar": "met", "least_change_taken_as_resolved": "12%"}, "Young's modulus": {"bar": "missed, with an error in a change of 21% (23% among films), against a bar of 11% and 64% for predicting no change", "least_change_taken_as_resolved": "26%"}, "refractive index": {"bar": "missed, with an error in a change of 4.1% among films, against a bar of 3.5% and 19% for predicting no change", "least_change_taken_as_resolved": "7%"}, "dielectric constant κ": {"bar": "missed, with an error in a change of 37% (45% among films), against a bar of 15% and 90% for predicting no change", "least_change_taken_as_resolved": "57%"}, "Tauc gap": {"bar": "missed, with an error in a change of 23%, against a bar of 9% and 39% for predicting no change", "least_change_taken_as_resolved": "26%"}, "mean bond length": {"bar": "missed, with an error in a change of 2.7% among films, against a bar of 2% and 22% for predicting no change", "least_change_taken_as_resolved": "4%"}, "mean coordination number": {"bar": "missed, with an error in a change of 13% (15% among films), against a bar of 10% and 69% for predicting no change", "least_change_taken_as_resolved": "17%"}}}, "atoms_in_the_cell": {"Al": 8, "Nb": 6, "O": 65, "Ti": 17, "Zr": 2}, "density_g_per_cm3": 4.077, "youngs_modulus_gpa": 126.165, "mean_coordination": 5.606, "mean_bond_length_angstrom": 1.954, "formation_energy_ev_per_atom": -3.2, "bulk_modulus_gpa": 127.703, "shear_modulus_gpa": 47.241, "failures": [], "structure_from_the_learned_potential": {"cubic_cell_side_angstrom": 10.475, "positions_angstrom": {"Al": [[7.52, 0.097, 5.863], [1.811, 2.731, 3.385], [3.339, 1.744, 0.966], [3.618, 5.381, 9.888], [2.24, 1.157, 5.997], [4.786, 5.688, 4.87], [5.034, 9.752, 6.934], [4.327, 2.081, 8.384]], "Nb": [[9.074, 3.307, 2.25], [9.371, 2.31, 6.874], [9.014, 10.355, 2.302], [2.751, 8.659, 5.301], [1.425, 7.388, 1.056], [9.995, 9.19, 5.102]], "O": [[3.806, 10.467, 5.786], [4.688, 5.322, 3.07], [2.291, 5.663, 0.519], [5.027, 0.507, 8.184], [3.972, 0.482, 2.013], [0.373, 7.925, 9.843], [4.116, 6.913, 9.178], [1.81, 5.252, 6.484], [1.024, 3.192, 9.291], [10.068, 4.141, 7.536], [1.968, 6.445, 2.766], [9.719, 8.733, 6.985], [0.115, 2.588, 3.081], [6.655, 6.366, 8.381], [5.394, 9.424, 0.1], [5.374, 4.048, 5.321], [7.674, 4.022, 9.09], [9.285, 0.691, 5.834], [9.789, 0.146, 0.632], [6.502, 9.09, 5.911], [1.35, 10.031, 5.857], [0.876, 0.044, 8.68], [4.342, 2.277, 10.144], [7.039, 3.958, 1.279], [0.949, 7.787, 4.862], [8.822, 7.669, 4.594], [7.926, 8.919, 9.739], [5.928, 7.059, 4.787], [7.683, 3.1, 6.458], [6.14, 1.069, 5.29], [3.272, 9.0, 3.646], [5.448, 3.464, 8.303], [3.218, 6.616, 5.154], [2.709, 1.559, 4.299], [9.419, 5.078, 2.466], [0.031, 10.086, 3.453], [2.969, 4.785, 8.413], [2.751, 3.132, 1.907], [10.287, 7.767, 1.837], [5.941, 8.685, 8.212], [0.817, 2.357, 6.257], [7.531, 0.351, 7.637], [7.208, 6.499, 2.875], [8.124, 1.467, 2.494], [5.634, 9.509, 3.203], [9.402, 1.881, 8.61], [5.222, 2.23, 3.332], [7.032, 6.568, 0.292], [1.94, 7.805, 7.484], [1.807, 1.144, 0.45], [2.279, 4.346, 3.932], [2.626, 8.731, 1.053], [9.626, 2.922, 0.471], [6.866, 1.507, 10.154], [7.528, 5.778, 6.227], [10.273, 5.166, 4.941], [4.202, 8.187, 6.641], [7.818, 3.71, 3.874], [7.921, 8.806, 1.997], [4.949, 5.823, 6.781], [2.938, 2.212, 7.33], [4.927, 7.288, 1.311], [9.61, 5.702, 10.092], [8.13, 9.871, 4.273], [4.784, 4.7, 0.498]], "Ti": [[6.975, 8.351, 3.796], [6.731, 4.602, 7.538], [6.138, 5.627, 1.658], [3.08, 4.983, 2.252], [4.47, 9.057, 1.637], [4.511, 0.691, 3.848], [0.592, 8.815, 8.208], [9.61, 4.091, 9.423], [6.242, 3.166, 10.207], [0.361, 1.279, 9.991], [1.55, 3.66, 7.605], [6.408, 2.809, 4.659], [6.236, 7.285, 6.756], [3.179, 6.388, 7.28], [1.39, 5.848, 4.696], [5.752, 7.622, 9.785], [6.787, 10.372, 9.154]], "Zr": [[8.464, 5.663, 4.365], [8.836, 7.56, 0.352]]}}, "structure_relaxed_by_dft": {"cubic_cell_side_angstrom": 10.46, "positions_angstrom": {"Al": [[7.498, 0.109, 5.855], [1.801, 2.724, 3.392], [3.322, 1.736, 0.963], [3.63, 5.364, 9.873], [2.248, 1.155, 5.988], [4.77, 5.682, 4.856], [5.025, 9.732, 6.932], [4.324, 2.085, 8.381]], "Nb": [[9.045, 3.306, 2.257], [9.356, 2.322, 6.863], [9.015, 10.354, 2.296], [2.759, 8.646, 5.285], [1.419, 7.377, 1.04], [9.982, 9.208, 5.098]], "O": [[3.803, 10.43, 5.767], [4.67, 5.333, 3.054], [2.311, 5.652, 0.526], [5.008, 0.508, 8.173], [3.965, 0.479, 2.01], [0.371, 7.912, 9.816], [4.116, 6.894, 9.152], [1.817, 5.234, 6.467], [1.029, 3.176, 9.275], [10.06, 4.135, 7.522], [1.927, 6.429, 2.762], [9.704, 8.713, 6.975], [0.101, 2.584, 3.096], [6.652, 6.378, 8.382], [5.357, 9.41, 0.093], [5.278, 4.017, 5.275], [7.687, 4.029, 9.097], [9.274, 0.682, 5.839], [9.751, 0.143, 0.608], [6.499, 9.074, 5.893], [1.353, 10.02, 5.863], [0.881, 0.047, 8.647], [4.332, 2.276, 10.136], [7.043, 3.948, 1.292], [0.947, 7.785, 4.869], [8.804, 7.675, 4.58], [7.874, 8.891, 9.74], [5.952, 7.02, 4.79], [7.659, 3.095, 6.446], [6.115, 1.071, 5.273], [3.264, 8.942, 3.616], [5.462, 3.452, 8.3], [3.21, 6.599, 5.139], [2.72, 1.558, 4.294], [9.389, 5.081, 2.467], [0.057, 10.074, 3.441], [2.97, 4.765, 8.408], [2.744, 3.116, 1.911], [10.265, 7.775, 1.831], [5.924, 8.68, 8.199], [0.819, 2.35, 6.239], [7.514, 0.339, 7.625], [7.205, 6.516, 2.848], [8.107, 1.473, 2.505], [5.623, 9.501, 3.206], [9.376, 1.878, 8.6], [5.237, 2.232, 3.299], [7.025, 6.546, 0.29], [1.948, 7.786, 7.46], [1.797, 1.128, 0.448], [2.257, 4.342, 3.924], [2.619, 8.718, 1.029], [9.626, 2.915, 0.48], [6.865, 1.498, 10.147], [7.532, 5.754, 6.246], [10.243, 5.171, 4.944], [4.209, 8.16, 6.615], [7.787, 3.726, 3.878], [7.907, 8.815, 1.996], [4.957, 5.799, 6.77], [2.944, 2.206, 7.313], [4.928, 7.278, 1.294], [9.636, 5.685, 10.116], [8.124, 9.88, 4.269], [4.813, 4.691, 0.476]], "Ti": [[6.977, 8.349, 3.779], [6.742, 4.615, 7.566], [6.129, 5.61, 1.663], [3.054, 4.971, 2.256], [4.447, 9.048, 1.642], [4.524, 0.7, 3.839], [0.6, 8.799, 8.184], [9.628, 4.077, 9.426], [6.245, 3.155, 10.205], [0.355, 1.272, 9.963], [1.555, 3.658, 7.573], [6.379, 2.822, 4.66], [6.231, 7.281, 6.755], [3.188, 6.37, 7.276], [1.374, 5.86, 4.683], [5.742, 7.615, 9.798], [6.769, 10.349, 9.142]], "Zr": [[8.441, 5.676, 4.362], [8.824, 7.537, 0.356]]}}, "run_times": ["melt and quench on the learned potential PET-MAD-S 1.6 (with VASP's single points, to correct its pressure), 6 runs (98 to 100 atoms): 4,086 to 12,830 s each on 4 vCPUs (AMD EPYC, Intel Xeon).", "r²SCAN+rVV10 relaxation in VASP, 6 runs (98 to 100 atoms): 491 to 3,725 s each on 16 vCPUs (AMD EPYC, Intel Xeon).", "r²SCAN response to a field in VASP, 4 runs (98 to 100 atoms): 1,771 to 2,126 s each on 16 vCPUs (AMD EPYC).", "r²SCAN+rVV10 force constants in VASP, 4 runs (98 to 100 atoms): 604 to 1,047 s each on 16 vCPUs (AMD EPYC, Intel Xeon).", "r²SCAN+rVV10 elastic constants in VASP, 6 runs (98 to 100 atoms): 1,105 to 2,037 s each on 16 vCPUs (AMD EPYC, Intel Xeon).", "HSE06 levels in VASP, 4 runs (98 to 100 atoms): 205 to 378 s each on 16 vCPUs (AMD EPYC, Intel Xeon).", "r²SCAN optical spectrum in VASP, 4 runs (98 to 100 atoms): 880 to 1,066 s each on 16 vCPUs (AMD EPYC)."]}